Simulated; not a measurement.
{"subject": "Diffusion of the Hf vacancy, at charge -4, along the (110) twin boundary of HfO2 (monoclinic)", "series": ["Vacancies, alone or with a guest, diffusing along the (110) twin boundary of HfO2 (monoclinic), in which the moving element or its charge changes", "Diffusion of the Hf vacancy, at charge -4, along grain boundaries of HfO2 (monoclinic), in which the boundary changes"], "method": "Plane-wave PAW r²SCAN, at a cutoff of 540 eV, with no spin–orbit coupling, zero-point energy, tunnelling or entropy. The periodic cell has 324 sites and one defect, 9.5 Å from its images. Its size is fixed, as are the atoms at its second boundary, 16.4 Å away. The perfect crystal's cell has 240 sites, and meshes that are about as dense. A learned potential proposed the defect's forms and the hops between them, some of several atoms at once, within about 4.5 Å of the boundary. An optimiser of ours then relaxed on r²SCAN's forces the forms that might be lowest, and the forms and saddles of the lowest routes, aiming at 0.03 eV/Å, on 2 k-points and with a Gaussian smearing of 0.01 eV. Those runs had no spin. For some lesser hop it found only a path that stays under the route's top, and no saddle. Hops in which atoms pass from site to site in a ring round the cell were left out. Each relaxed hop was traced from end to end, in steps that move no atom by more than about 0.7 Å, so a short one may have no points but its ends and its top. No frequencies were calculated. Each energy is a single point on 2 k-points, with a search for lower electronic states, extrapolated from a smearing of 0.01 eV. In the hybrids that search is the program's lighter one. The other methods are such single points on r²SCAN's deciding structures, on 2 k-points, scaled to their own volume of HfO2: HSE06 (510 eV, lengths × 1), DD-PBE0 (510 eV, lengths × 1.001) and PBEsol (510 eV, lengths × 0.9974). Lengths, charges and moments are r²SCAN's. DD-PBE0 is a dielectric-dependent hybrid, whose share of exact exchange, 0.22, is one over r²SCAN's electronic permittivity of the host. The cell's charge is fixed, on a uniform background, with no correction for its images. Levels are means over the k-points, counted from the perfect crystal's valence edge. One with little share near the defect is the host's. The cell's charge bends the bands, and so shifts them by tenths of an eV or more. A route is a chain of hops that carries the defect on without end, at least partly along the named direction, and its migration barrier is its highest point over that defect's lowest form. Of the host's atoms only Hf was sent from site to site, so forms and routes with antisites weren't sought, though any that turned up count. They could raise or lower the barrier. The clean boundary has the crystal's composition, and a strongly bound defect may mean that a real one doesn't. Each migration barrier counts from the lowest state in its own cell, so where the boundary binds the mover it can have a higher one than the crystal and still carry more.", "known_errors": "In random cases with a gap, a second search, twice as hard and on another potential, changed the easiest direction's value by 0.14 eV on average (10% of the mean value), and by over 0.1 eV in 2 of 12, and the other direction's by 0.05 eV on average (3% of the mean value), and by over 0.1 eV in 1 of 10. In tests, mostly of metals' grain boundaries, a new search in a cell of about twice the area changed the easiest direction's value by 0.15 eV on average (8% of the mean value), and by over 0.1 eV in 7 of 12, and the other direction's by 0.13 eV on average (6% of the mean value), and by over 0.1 eV in 3 of 11. One ordered boundary or interface at 0 K isn't a real one, which is more disordered and has many routes.", "lab_check": "This sort missed its lab check, of migration barriers in oxides. The mean error of r²SCAN was 2.69 eV for 6 measured activation energies, none in HfO₂ (75% of their size, with all of ours too low). Differences between movers in one oxide were off by 2.33 eV, or 166% of their measured size. A measured one can include the cost of forming the defect, which a migration barrier doesn't.", "clean_boundary": {"method": "r²SCAN", "crystal": "monoclinic", "disorientation_deg": 91.54, "energy_J_m2": 0.547, "excess_volume_A": 0.09, "roomiest_hole_radius_A": 2.13, "roomiest_hole_radius_in_the_bulk_A": 2.03, "repeat_in_coincidence_cells": 1, "found_by": "A search of 1,166 trials on interatomic potentials, ranked by the learned PET-MAD, varied the grains' slide, the boundary's number of atoms and its repeat, at the crystal's composition. r²SCAN relaxed the lowest candidates, and this is the lowest of those that ended soundly, or the simplest that ties with it. A candidate whose thin grains transformed to their middles fell lower, so this form is metastable in this cell."}, "gap_of_the_perfect_crystal_eV": {"r²SCAN": 4.59, "HSE06": 5.68, "DD-PBE0": 6.15, "PBEsol": 4.0}, "in_the_perfect_crystal": [{"defect": "the Hf vacancy", "searched": {"PET-MAD": {"starts": 5, "forms": 8, "paths": 103}, "r²SCAN": {"forms": 8, "paths": 3, "further_tops_looked_at": 1}}, "forms": [{"form": "A", "emptiest_Hf_site_before_it_was_emptied": {"neighbours_A": {"O": [2.04, 2.05, 2.14, 2.14, 2.16, 2.24, 2.25]}, "next_atom_beyond_those_A": 3.31, "Voronoi_volume_A3": 9.2}, "nearest_atom_to_that_site_now_A": 2.14, "levels": {"r²SCAN": {"highest_filled": {"eV": 0.33, "share_near_the_defect": 0.71}, "lowest_empty": {"eV": 4.63, "share_near_the_defect": 0.01}}, "HSE06": {"highest_filled": {"eV": 0.35, "share_near_the_defect": 0.71}, "lowest_empty": {"eV": 5.72, "share_near_the_defect": 0.01}}}, "over_the_lowest_form_eV": {"r²SCAN": 0.0}}, {"form": "B", "emptiest_Hf_site_before_it_was_emptied": {"neighbours_A": {"O": [2.04, 2.05, 2.14, 2.14, 2.16, 2.24, 2.25]}, "next_atom_beyond_those_A": 3.31, "Voronoi_volume_A3": 9.2}, "nearest_atom_to_that_site_now_A": 2.19, "host_atoms_well_off_their_sites": 1, "levels": {"r²SCAN": {"highest_filled": {"eV": 0.07, "share_near_the_defect": 0.35}, "lowest_empty": {"eV": 4.64, "share_near_the_defect": 0.02}}}, "over_the_lowest_form_eV": {"r²SCAN": 1.12}}, {"form": "C", "emptiest_Hf_site_before_it_was_emptied": {"neighbours_A": {"O": [2.04, 2.05, 2.14, 2.14, 2.16, 2.24, 2.25]}, "next_atom_beyond_those_A": 3.31, "Voronoi_volume_A3": 9.2}, "nearest_atom_to_that_site_now_A": 2.08, "host_atoms_well_off_their_sites": 1, "levels": {"r²SCAN": {"highest_filled": {"eV": 0.25, "share_near_the_defect": 0.54}, "lowest_empty": {"eV": 4.61, "share_near_the_defect": 0.02}}}, "over_the_lowest_form_eV": {"r²SCAN": 1.18}}, {"form": "D", "emptiest_Hf_site_before_it_was_emptied": {"neighbours_A": {"O": [2.04, 2.05, 2.14, 2.14, 2.16, 2.24, 2.25]}, "next_atom_beyond_those_A": 3.31, "Voronoi_volume_A3": 9.2}, "nearest_atom_to_that_site_now_A": 2.12, "host_atoms_well_off_their_sites": 1, "levels": {"r²SCAN": {"highest_filled": {"eV": 0.2, "share_near_the_defect": 0.62}, "lowest_empty": {"eV": 4.63, "share_near_the_defect": 0.01}}}, "over_the_lowest_form_eV": {"r²SCAN": 1.72}}, {"form": "E", "emptiest_Hf_site_before_it_was_emptied": {"neighbours_A": {"O": [2.04, 2.05, 2.14, 2.14, 2.16, 2.24, 2.25]}, "next_atom_beyond_those_A": 3.31, "Voronoi_volume_A3": 9.2}, "nearest_atom_to_that_site_now_A": 2.16, "host_atoms_well_off_their_sites": 1, "levels": {"r²SCAN": {"highest_filled": {"eV": 0.35, "share_near_the_defect": 0.68}, "lowest_empty": {"eV": 4.62, "share_near_the_defect": 0.02}}}, "over_the_lowest_form_eV": {"r²SCAN": 2.38}}, {"form": "F", "emptiest_Hf_site_before_it_was_emptied": {"neighbours_A": {"O": [2.04, 2.05, 2.14, 2.14, 2.16, 2.24, 2.25]}, "next_atom_beyond_those_A": 3.31, "Voronoi_volume_A3": 9.2}, "nearest_atom_to_that_site_now_A": 2.03, "host_atoms_well_off_their_sites": 1, "levels": {"r²SCAN": {"highest_filled": {"eV": 0.19, "share_near_the_defect": 0.1}, "lowest_empty": {"eV": 4.63, "share_near_the_defect": 0.01}}}, "over_the_lowest_form_eV": {"r²SCAN": 3.02}}, {"form": "G", "emptiest_Hf_site_before_it_was_emptied": {"neighbours_A": {"O": [2.04, 2.05, 2.14, 2.14, 2.16, 2.24, 2.25]}, "next_atom_beyond_those_A": 3.31, "Voronoi_volume_A3": 9.2}, "nearest_atom_to_that_site_now_A": 2.08, "host_atoms_well_off_their_sites": 1, "levels": {"r²SCAN": {"highest_filled": {"eV": 0.31, "share_near_the_defect": 0.05}, "lowest_empty": {"eV": 4.63, "share_near_the_defect": 0.02}}}, "over_the_lowest_form_eV": {"r²SCAN": 4.44}}], "main_hops": [{"hop": 1, "between_forms": ["A", "B"], "atoms_that_move_A": [["Hf", 1.56]], "Hf_at_the_top": {"neighbours_A": {"O": [1.95, 1.98, 2.03, 2.13, 2.37]}, "next_atom_beyond_those_A": 2.69, "Voronoi_volume_A3": 10.4, "Bader_charge_e": 2.69}, "levels": {"r²SCAN": {"highest_filled": {"eV": 0.3, "share_near_the_defect": 0.73}, "lowest_empty": {"eV": 4.64, "share_near_the_defect": 0.02}}}, "top_over_its_two_ends_eV": {"r²SCAN": [1.86, 0.74]}, "top_over_the_lowest_form_eV": {"r²SCAN": 1.86}}, {"hop": 2, "between_forms": ["B", "B"], "atoms_that_move_A": [["Hf", 1.63]], "Hf_at_the_top": {"neighbours_A": {"O": [1.99, 1.99, 2.02, 2.02, 2.36, 2.36]}, "next_atom_beyond_those_A": 3.07, "Voronoi_volume_A3": 9.7, "Bader_charge_e": 2.67}, "levels": {"r²SCAN": {"highest_filled": {"eV": 0.11, "share_near_the_defect": 0.43}, "lowest_empty": {"eV": 4.63, "share_near_the_defect": 0.08}}}, "top_over_its_two_ends_eV": {"r²SCAN": [0.79, 0.79]}, "top_over_the_lowest_form_eV": {"r²SCAN": 1.91}}, {"hop": 3, "between_forms": ["A", "A"], "atoms_that_move_A": [["Hf", 2.9]], "Hf_at_the_top": {"neighbours_A": {"O": [1.86, 1.92, 2.0, 2.33]}, "next_atom_beyond_those_A": 2.75, "Voronoi_volume_A3": 11.4, "Bader_charge_e": 2.65}, "levels": {"r²SCAN": {"highest_filled": {"eV": 0.22, "share_near_the_defect": 0.61}, "lowest_empty": {"eV": 4.64, "share_near_the_defect": 0.01}}, "HSE06": {"highest_filled": {"eV": 0.23, "share_near_the_defect": 0.62}, "lowest_empty": {"eV": 5.73, "share_near_the_defect": 0.01}}}, "top_over_its_two_ends_eV": {"r²SCAN": [2.22, 2.22]}, "top_over_the_lowest_form_eV": {"r²SCAN": 2.22}}], "lowest_route_in_any_direction": {"hops_in_a_repeat": 4, "repeat_A": 5.29, "highest_hop": 3, "migration_barrier_eV": {"r²SCAN": 2.22, "HSE06": 2.23, "DD-PBE0": 2.22, "PBEsol": 2.15}}}], "at_the_boundary": [{"defect": "the Hf vacancy", "searched": {"PET-MAD": {"starts": 27, "forms": 26, "paths": 120}, "r²SCAN": {"forms": 16, "paths": 2, "further_tops_looked_at": 4}}, "forms": [{"form": "A", "emptiest_Hf_site_before_it_was_emptied": {"height_A": 2.05, "neighbours_A": {"O": [2.04, 2.1, 2.11, 2.12, 2.16, 2.24, 2.29]}, "next_atom_beyond_those_A": 3.22, "Voronoi_volume_A3": 9.3}, "nearest_atom_to_that_site_now_A": 1.98, "levels": {"r²SCAN": {"highest_filled": {"eV": 0.68, "share_near_the_defect": 0.64}, "lowest_empty": {"eV": 4.65, "share_near_the_defect": 0.0}}, "HSE06": {"highest_filled": {"eV": 0.75, "share_near_the_defect": 0.64}, "lowest_empty": {"eV": 5.75, "share_near_the_defect": 0.0}}}, "over_the_lowest_form_eV": {"r²SCAN": 0.0}}, {"form": "B", "emptiest_Hf_site_before_it_was_emptied": {"height_A": 3.62, "neighbours_A": {"O": [2.03, 2.05, 2.12, 2.12, 2.21, 2.23, 2.26]}, "next_atom_beyond_those_A": 3.36, "Voronoi_volume_A3": 9.2}, "nearest_atom_to_that_site_now_A": 2.15, "levels": {"r²SCAN": {"highest_filled": {"eV": 0.71, "share_near_the_defect": 0.47}, "lowest_empty": {"eV": 4.62, "share_near_the_defect": 0.0}}}, "over_the_lowest_form_eV": {"r²SCAN": 0.25}}, {"form": "C", "emptiest_Hf_site_before_it_was_emptied": {"height_A": 0.08, "neighbours_A": {"O": [2.0, 2.03, 2.05, 2.08, 2.16, 2.26]}, "next_atom_beyond_those_A": 3.02, "Voronoi_volume_A3": 9.6}, "nearest_atom_to_that_site_now_A": 2.14, "levels": {"r²SCAN": {"highest_filled": {"eV": 0.69, "share_near_the_defect": 0.42}, "lowest_empty": {"eV": 4.7, "share_near_the_defect": 0.0}}}, "over_the_lowest_form_eV": {"r²SCAN": 0.48}}, {"form": "D", "emptiest_Hf_site_before_it_was_emptied": {"height_A": 0.08, "neighbours_A": {"O": [2.0, 2.03, 2.05, 2.08, 2.16, 2.26]}, "next_atom_beyond_those_A": 3.02, "Voronoi_volume_A3": 9.6}, "nearest_atom_to_that_site_now_A": 2.15, "levels": {"r²SCAN": {"highest_filled": {"eV": 0.55, "share_near_the_defect": 0.24}, "lowest_empty": {"eV": 4.78, "share_near_the_defect": 0.0}}}, "over_the_lowest_form_eV": {"r²SCAN": 0.55}}, {"form": "E", "emptiest_Hf_site_before_it_was_emptied": {"height_A": 0.08, "neighbours_A": {"O": [2.0, 2.03, 2.05, 2.08, 2.16, 2.26]}, "next_atom_beyond_those_A": 3.02, "Voronoi_volume_A3": 9.6}, "nearest_atom_to_that_site_now_A": 2.01, "levels": {"r²SCAN": {"highest_filled": {"eV": 0.58, "share_near_the_defect": 0.39}, "lowest_empty": {"eV": 4.79, "share_near_the_defect": 0.0}}}, "over_the_lowest_form_eV": {"r²SCAN": 0.57}}, {"form": "F", "emptiest_Hf_site_before_it_was_emptied": {"height_A": 0.08, "neighbours_A": {"O": [2.0, 2.03, 2.05, 2.08, 2.16, 2.26]}, "next_atom_beyond_those_A": 3.02, "Voronoi_volume_A3": 9.6}, "nearest_atom_to_that_site_now_A": 1.97, "levels": {"r²SCAN": {"highest_filled": {"eV": 0.98, "share_near_the_defect": 0.64}, "lowest_empty": {"eV": 4.71, "share_near_the_defect": 0.0}}}, "over_the_lowest_form_eV": {"r²SCAN": 0.6}}, {"form": "G", "emptiest_Hf_site_before_it_was_emptied": {"height_A": 3.45, "neighbours_A": {"O": [2.02, 2.04, 2.11, 2.15, 2.17, 2.27, 2.29]}, "next_atom_beyond_those_A": 3.28, "Voronoi_volume_A3": 9.2}, "nearest_atom_to_that_site_now_A": 2.06, "levels": {"r²SCAN": {"highest_filled": {"eV": 0.93, "share_near_the_defect": 0.7}, "lowest_empty": {"eV": 4.62, "share_near_the_defect": 0.0}}}, "over_the_lowest_form_eV": {"r²SCAN": 0.62}}, {"form": "H", "emptiest_Hf_site_before_it_was_emptied": {"height_A": 3.45, "neighbours_A": {"O": [2.02, 2.04, 2.11, 2.15, 2.17, 2.27, 2.29]}, "next_atom_beyond_those_A": 3.28, "Voronoi_volume_A3": 9.2}, "nearest_atom_to_that_site_now_A": 2.06, "levels": {"r²SCAN": {"highest_filled": {"eV": 0.92, "share_near_the_defect": 0.7}, "lowest_empty": {"eV": 4.59, "share_near_the_defect": 0.0}}}, "over_the_lowest_form_eV": {"r²SCAN": 0.79}}, {"form": "I", "emptiest_Hf_site_before_it_was_emptied": {"height_A": 0.08, "neighbours_A": {"O": [2.0, 2.03, 2.05, 2.08, 2.16, 2.26]}, "next_atom_beyond_those_A": 3.02, "Voronoi_volume_A3": 9.6}, "nearest_atom_to_that_site_now_A": 1.68, "host_atoms_well_off_their_sites": 1, "levels": {"r²SCAN": {"highest_filled": {"eV": 0.85, "share_near_the_defect": 0.14}, "lowest_empty": {"eV": 4.73, "share_near_the_defect": 0.0}}}, "over_the_lowest_form_eV": {"r²SCAN": 2.27}}], "main_hops": [{"hop": 1, "between_forms": ["E", "F"], "atoms_that_move_A": [["O", 0.6]], "O_at_the_top": {"height_A": 0.12, "neighbours_A": {"Hf": [2.03, 2.12, 2.15]}, "next_atom_beyond_those_A": 2.48, "Voronoi_volume_A3": 12.7, "Bader_charge_e": -1.35}, "levels": {"r²SCAN": {"highest_filled": {"eV": 0.81, "share_near_the_defect": 0.81}, "lowest_empty": {"eV": 4.76, "share_near_the_defect": 0.0}}}, "top_over_its_two_ends_eV": {"r²SCAN": [0.14, 0.1]}, "top_over_the_lowest_form_eV": {"r²SCAN": 0.71}}, {"hop": 2, "between_forms": ["I", "F"], "atoms_that_move_A": [["Hf", 1.95], ["O", 0.98], ["O", 0.97]], "Hf_at_the_top": {"height_A": 0.31, "neighbours_A": {"O": [1.94, 1.98, 2.05, 2.05]}, "next_atom_beyond_those_A": 2.43, "Voronoi_volume_A3": 10.6, "Bader_charge_e": 2.66}, "levels": {"r²SCAN": {"highest_filled": {"eV": 0.85, "share_near_the_defect": 0.15}, "lowest_empty": {"eV": 4.76, "share_near_the_defect": 0.0}}, "HSE06": {"highest_filled": {"eV": 0.89, "share_near_the_defect": 0.16}, "lowest_empty": {"eV": 5.87, "share_near_the_defect": 0.0}}}, "top_over_its_two_ends_eV": {"r²SCAN": [0.32, 1.99]}, "top_over_the_lowest_form_eV": {"r²SCAN": 2.6}}], "lowest_route_along_[001]": {"hops_in_a_repeat": 6, "repeat_A": {"[001]": 0.84, "normal to [001]": 7.23}, "highest_hop": 2, "migration_barrier_eV": {"r²SCAN": 2.6, "HSE06": 2.62, "DD-PBE0": 2.6, "PBEsol": 2.52}}, "lowest_route_along_the_normal_to_[001]": {"hops_in_a_repeat": 6, "repeat_A": {"[001]": 0.84, "normal to [001]": 7.23}, "highest_hop": 2, "migration_barrier_eV": {"r²SCAN": 2.6, "HSE06": 2.62, "DD-PBE0": 2.6, "PBEsol": 2.52}}}], "result": {"in the perfect crystal": {"migration_barrier_eV": {"r²SCAN": 2.22, "HSE06": 2.23, "DD-PBE0": 2.22, "PBEsol": 2.15}}, "along [001]": {"migration_barrier_eV": {"r²SCAN": 2.6, "HSE06": 2.62, "DD-PBE0": 2.6, "PBEsol": 2.52}}, "along the normal to [001]": {"migration_barrier_eV": {"r²SCAN": 2.6, "HSE06": 2.62, "DD-PBE0": 2.6, "PBEsol": 2.52}}, "easiest_direction_less_the_perfect_crystal_eV": {"r²SCAN": 0.38, "HSE06": 0.39, "DD-PBE0": 0.38, "PBEsol": 0.37}, "agreement": "The methods agree on the sign. In r²SCAN, HSE06, DD-PBE0 and PBEsol the migration barrier is higher along the boundary. They span 0.02 eV, or 5% of the largest. A charged cell gives no segregation energy, so this doesn't say whether the boundary carries more or less than the crystal. A barrier can be higher only because the defect is bound.", "log10_rates": {"about": "The common logarithm of (kT/h) exp(−E/kT), per second, with that migration barrier as E. The prefactor is assumed, and entropies and correlation are left out, so it may be off by a few powers of ten. It's for a defect that is already there.", "at_400_C": {"easiest direction": {"r²SCAN": -6.3, "HSE06": -6.5, "DD-PBE0": -6.3, "PBEsol": -5.7, "spread": 0.8}, "perfect crystal": {"r²SCAN": -3.5, "HSE06": -3.5, "DD-PBE0": -3.5, "PBEsol": -2.9, "spread": 0.6}}, "at_1000_C": {"easiest direction": {"r²SCAN": 3.1, "HSE06": 3.1, "DD-PBE0": 3.1, "PBEsol": 3.4, "spread": 0.3}, "perfect crystal": {"r²SCAN": 4.6, "HSE06": 4.6, "DD-PBE0": 4.6, "PBEsol": 4.9, "spread": 0.3}}}}, "structures": {"of": "the Hf vacancy, at the boundary, relaxed in r²SCAN", "cell_A": [[9.7484, 7.2311, 0.0], [-6.1364, 7.2311, 0.0], [0.0, 0.0, 32.7046]], "boundary_at_z_A": 16.35, "symbols": "O O O O O O O O O O O O O O O O O O O O O O O O O O O O O O Hf Hf Hf Hf Hf Hf Hf Hf Hf Hf Hf Hf O O O O O O O O O O O O O O O O O O O O O O O O O O O O O O O O O O O O O O O O O O O O O O O O O O O O O O O O O O O O O O O O O O O O O O O O O O O O O O O O O O O O O O O O O O O O O O O O O O O O O O O O O O O O O O O O O O O O O O O O O O O O O O O O O O O O O O O O O O O O O O O O O O O O O O O O O O O O O O O O O O O O O O O O O O O O O O O O O O O O O O O O O O Hf Hf Hf Hf Hf Hf Hf Hf Hf Hf Hf Hf Hf Hf Hf Hf Hf Hf Hf Hf Hf Hf Hf Hf Hf Hf Hf Hf Hf Hf Hf Hf Hf Hf Hf Hf Hf Hf Hf Hf Hf Hf Hf Hf Hf Hf Hf Hf Hf Hf Hf Hf Hf Hf Hf Hf Hf Hf Hf Hf Hf Hf Hf Hf Hf Hf Hf Hf Hf Hf Hf Hf Hf Hf Hf Hf Hf Hf Hf Hf Hf Hf Hf Hf Hf Hf Hf Hf Hf Hf Hf Hf Hf Hf Hf", "lowest_form_A": [[3.87, 0.85, 0.01], [1.18, 1.12, 0.36], [-0.11, 6.23, 1.72], [2.53, 6.29, 1.74], [2.33, 3.21, 1.88], [1.91, 6.83, 30.82], [2.95, 2.68, 30.96], [0.32, 2.62, 30.99], [0.76, 4.74, 32.35], [3.45, 4.46, 32.7], [3.03, 8.08, 0.01], [0.34, 8.35, 0.36], [-0.95, 13.46, 1.72], [1.69, 13.52, 1.74], [1.49, 10.44, 1.88], [1.07, 14.06, 30.82], [2.11, 9.91, 30.96], [-0.53, 9.85, 30.99], [-0.08, 11.97, 32.35], [2.61, 11.69, 32.7], [8.32, 8.08, 0.01], [5.64, 8.35, 0.36], [4.35, 13.46, 1.72], [6.98, 13.52, 1.74], [6.78, 10.44, 1.88], [6.36, 14.06, 30.82], [7.4, 9.91, 30.96], [4.77, 9.85, 30.99], [5.22, 11.97, 32.35], [7.9, 11.69, 32.7], [1.39, 6.67, 0.08], [4.88, 0.76, 1.82], [4.46, 4.38, 30.88], [1.81, 3.05, 32.62], [0.55, 13.9, 0.08], [4.03, 8.0, 1.82], [3.61, 11.61, 30.88], [0.97, 10.28, 32.62], [5.84, 13.9, 0.08], [9.33, 8.0, 1.82], [8.91, 11.61, 30.88], [6.26, 10.28, 32.62], [-0.29, 2.84, 2.06], [1.18, 1.02, 3.22], [3.85, 0.57, 3.65], [0.06, 4.76, 3.78], [2.72, 4.74, 3.84], [2.52, 2.61, 5.27], [-0.13, 2.56, 5.28], [1.38, 6.86, 5.45], [4.01, 6.33, 5.93], [0.38, 4.58, 6.74], [3.03, 4.01, 7.32], [0.03, 1.1, 7.39], [2.68, 1.06, 7.47], [1.66, 6.14, 8.88], [4.3, 6.1, 8.9], [1.32, 3.19, 9.06], [3.95, 2.62, 9.59], [0.32, 0.85, 10.37], [2.98, 0.27, 10.87], [4.44, 4.64, 11.03], [1.78, 4.66, 11.1], [1.83, 2.41, 12.24], [4.34, 2.54, 12.66], [0.51, 6.6, 12.7], [3.18, 6.2, 13.1], [4.52, 4.38, 14.53], [1.93, 4.05, 14.51], [1.85, 0.83, 14.54], [4.44, 0.94, 14.56], [3.13, 6.18, 16.0], [0.44, 6.58, 16.39], [1.68, 2.39, 16.84], [4.18, 2.55, 16.42], [4.29, 4.62, 18.06], [1.63, 4.64, 17.98], [2.81, 0.25, 18.22], [5.41, 0.85, 18.63], [3.77, 2.6, 19.49], [1.12, 3.16, 20.01], [4.08, 6.07, 20.18], [1.44, 6.1, 20.22], [2.44, 1.02, 21.61], [5.09, 1.07, 21.67], [2.8, 3.96, 21.76], [0.13, 4.53, 22.36], [3.71, 6.28, 23.11], [1.06, 6.85, 23.66], [4.88, 2.51, 23.8], [2.24, 2.56, 23.82], [2.39, 4.71, 25.22], [-0.26, 4.76, 25.3], [3.57, 0.43, 25.4], [0.91, 0.98, 25.95], [4.54, 2.74, 26.77], [1.89, 3.25, 27.24], [-0.47, 6.2, 27.41], [2.18, 6.24, 27.44], [3.2, 1.14, 28.86], [0.54, 1.15, 28.91], [3.47, 4.19, 29.05], [0.78, 4.64, 29.47], [-0.7, 6.46, 30.62], [-1.13, 10.07, 2.06], [0.34, 8.26, 3.22], [3.01, 7.79, 3.65], [-0.79, 11.99, 3.79], [1.88, 11.97, 3.84], [1.68, 9.84, 5.26], [-0.97, 9.79, 5.28], [0.53, 14.08, 5.45], [3.17, 13.56, 5.92], [-0.46, 11.8, 6.74], [2.18, 11.24, 7.31], [-0.81, 8.35, 7.41], [1.84, 8.3, 7.46], [0.81, 13.35, 8.86], [3.46, 13.31, 8.88], [0.47, 10.4, 9.06], [3.13, 9.87, 9.57], [-0.53, 8.11, 10.43], [2.09, 7.62, 10.88], [3.59, 11.87, 11.04], [0.96, 11.82, 11.09], [0.78, 9.73, 12.55], [3.43, 9.76, 12.58], [-0.33, 13.8, 12.69], [2.36, 13.42, 13.06], [3.61, 11.57, 14.56], [1.04, 11.32, 14.52], [0.95, 8.18, 14.55], [3.57, 8.23, 14.58], [2.3, 13.42, 16.03], [-0.4, 13.77, 16.37], [0.58, 9.76, 16.49], [3.18, 9.72, 16.63], [3.45, 11.85, 18.05], [0.82, 11.8, 18.0], [1.9, 7.61, 18.22], [4.56, 8.06, 18.62], [2.96, 9.84, 19.55], [0.27, 10.37, 20.02], [3.24, 13.28, 20.2], [0.59, 13.32, 20.21], [1.6, 8.26, 21.61], [4.25, 8.3, 21.68], [1.94, 11.19, 21.78], [-0.71, 11.76, 22.35], [2.87, 13.51, 23.13], [0.21, 14.07, 23.66], [4.04, 9.74, 23.8], [1.4, 9.78, 23.83], [1.55, 11.94, 25.23], [-1.1, 11.98, 25.29], [2.73, 7.65, 25.4], [0.07, 8.21, 25.96], [3.7, 9.97, 26.77], [1.05, 10.48, 27.24], [-1.32, 13.43, 27.41], [1.34, 13.47, 27.44], [2.36, 8.37, 28.86], [-0.3, 8.38, 28.91], [2.62, 11.42, 29.05], [-0.06, 11.87, 29.47], [-1.54, 13.69, 30.62], [4.16, 10.07, 2.05], [5.63, 8.26, 3.22], [8.3, 7.79, 3.65], [4.51, 11.99, 3.78], [7.17, 11.98, 3.84], [6.98, 9.84, 5.26], [4.32, 9.79, 5.27], [5.83, 14.08, 5.45], [8.47, 13.57, 5.92], [4.83, 11.8, 6.74], [7.47, 11.26, 7.3], [4.48, 8.35, 7.41], [7.13, 8.29, 7.45], [6.12, 13.34, 8.84], [8.76, 13.33, 8.9], [5.77, 10.39, 9.05], [8.43, 9.86, 9.49], [4.76, 8.1, 10.44], [7.4, 7.57, 10.87], [8.89, 11.89, 11.04], [6.25, 11.79, 11.08], [6.0, 9.73, 12.59], [8.59, 9.69, 12.33], [4.94, 13.82, 12.66], [7.66, 13.43, 13.03], [8.78, 11.64, 14.56], [6.28, 11.37, 14.48], [6.19, 8.14, 14.52], [8.76, 8.2, 14.55], [7.58, 13.42, 16.04], [4.87, 13.8, 16.4], [5.81, 9.76, 16.41], [8.43, 9.69, 16.75], [8.74, 11.86, 18.05], [6.11, 11.76, 17.98], [7.21, 7.57, 18.21], [9.88, 8.04, 18.69], [8.26, 9.84, 19.6], [5.58, 10.35, 20.01], [8.55, 13.3, 20.18], [5.9, 13.3, 20.23], [6.89, 8.24, 21.62], [9.55, 8.3, 21.69], [7.23, 11.2, 21.78], [4.58, 11.75, 22.36], [8.17, 13.52, 23.12], [5.52, 14.07, 23.65], [9.33, 9.74, 23.8], [6.69, 9.78, 23.83], [6.84, 11.94, 25.23], [4.2, 11.98, 25.3], [8.03, 7.66, 25.4], [5.37, 8.21, 25.96], [8.99, 9.98, 26.77], [6.35, 10.48, 27.24], [3.98, 13.43, 27.41], [6.63, 13.47, 27.44], [7.66, 8.37, 28.86], [5.0, 8.38, 28.91], [7.92, 11.42, 29.05], [5.24, 11.87, 29.47], [3.75, 13.69, 30.62], [3.91, 4.56, 2.07], [1.32, 6.5, 3.47], [1.27, 3.03, 3.64], [3.95, 4.32, 5.55], [3.91, 0.89, 5.7], [1.31, 2.79, 7.1], [0.4, 6.58, 7.26], [3.93, 0.62, 9.16], [3.02, 4.41, 9.39], [0.41, 6.3, 10.7], [0.36, 2.86, 10.95], [2.94, 4.14, 12.84], [3.0, 0.75, 12.89], [-0.58, 6.41, 14.54], [2.94, 0.75, 16.21], [2.81, 4.13, 16.25], [0.2, 2.83, 18.12], [0.24, 6.28, 18.38], [2.83, 4.38, 19.7], [3.73, 0.6, 19.93], [0.16, 6.53, 21.82], [1.06, 2.75, 21.98], [3.63, 0.84, 23.36], [3.67, 4.28, 23.54], [0.95, 2.99, 25.44], [1.0, 6.43, 25.64], [3.58, 4.52, 27.01], [4.47, 0.73, 27.18], [0.9, 6.65, 29.07], [1.77, 2.9, 29.23], [4.36, 0.95, 30.66], [3.07, 11.8, 2.07], [0.47, 13.73, 3.47], [0.43, 10.26, 3.63], [3.12, 11.55, 5.54], [3.07, 8.12, 5.7], [0.46, 10.02, 7.08], [-0.44, 13.81, 7.25], [3.09, 7.86, 9.16], [2.18, 11.65, 9.36], [-0.42, 13.54, 10.7], [-0.49, 10.12, 10.92], [2.17, 11.43, 12.81], [2.17, 7.95, 12.9], [-0.47, 9.87, 14.54], [-1.4, 13.7, 14.54], [2.12, 7.92, 16.22], [2.05, 11.42, 16.3], [-0.65, 10.1, 18.14], [-0.59, 13.52, 18.37], [2.01, 11.61, 19.74], [2.89, 7.84, 19.93], [-0.69, 13.76, 21.82], [0.22, 9.98, 22.0], [2.79, 8.07, 23.36], [2.84, 11.51, 23.55], [0.11, 10.22, 25.44], [0.16, 13.66, 25.64], [2.74, 11.75, 27.01], [3.63, 7.96, 27.18], [0.06, 13.88, 29.07], [0.93, 10.13, 29.24], [3.52, 8.18, 30.66], [8.37, 11.79, 2.07], [5.77, 13.73, 3.47], [5.73, 10.26, 3.63], [8.41, 11.55, 5.55], [8.37, 8.12, 5.7], [5.77, 10.02, 7.07], [4.86, 13.8, 7.25], [8.39, 7.86, 9.15], [7.5, 11.64, 9.37], [4.88, 13.53, 10.69], [4.82, 10.13, 10.89], [7.54, 11.4, 12.84], [7.5, 7.98, 12.9], [4.87, 9.9, 14.4], [3.89, 13.87, 14.54], [7.42, 7.95, 16.18], [7.39, 11.41, 16.23], [4.65, 10.09, 18.12], [4.72, 13.51, 18.38], [7.3, 11.6, 19.71], [8.19, 7.84, 19.93], [4.61, 13.75, 21.82], [5.52, 9.98, 21.99], [8.09, 8.07, 23.36], [8.13, 11.51, 23.54], [5.4, 10.22, 25.44], [5.46, 13.66, 25.64], [8.04, 11.75, 27.01], [8.93, 7.96, 27.18], [5.36, 13.88, 29.07], [6.22, 10.13, 29.24], [8.81, 8.18, 30.66]], "top_of_the_easiest_route_A": [[3.87, 0.85, 0.01], [1.18, 1.12, 0.36], [-0.11, 6.23, 1.72], [2.53, 6.29, 1.74], [2.33, 3.21, 1.88], [1.91, 6.83, 30.82], [2.95, 2.68, 30.96], [0.32, 2.62, 30.99], [0.76, 4.74, 32.35], [3.45, 4.46, 32.7], [3.03, 8.08, 0.01], [0.34, 8.35, 0.36], [-0.95, 13.46, 1.72], [1.69, 13.52, 1.74], [1.49, 10.44, 1.88], [1.07, 14.06, 30.82], [2.11, 9.91, 30.96], [-0.53, 9.85, 30.99], [-0.08, 11.97, 32.35], [2.61, 11.69, 32.7], [8.32, 8.08, 0.01], [5.64, 8.35, 0.36], [4.35, 13.46, 1.72], [6.98, 13.52, 1.74], [6.78, 10.44, 1.88], [6.36, 14.06, 30.82], [7.4, 9.91, 30.96], [4.77, 9.85, 30.99], [5.22, 11.97, 32.35], [7.9, 11.69, 32.7], [1.39, 6.67, 0.08], [4.88, 0.76, 1.82], [4.46, 4.38, 30.88], [1.81, 3.05, 32.62], [0.55, 13.9, 0.08], [4.03, 8.0, 1.82], [3.61, 11.61, 30.88], [0.97, 10.28, 32.62], [5.84, 13.9, 0.08], [9.33, 8.0, 1.82], [8.91, 11.61, 30.88], [6.26, 10.28, 32.62], [-0.29, 2.84, 2.06], [1.18, 1.02, 3.23], [3.85, 0.57, 3.65], [0.07, 4.76, 3.79], [2.73, 4.74, 3.84], [2.53, 2.61, 5.27], [-0.12, 2.57, 5.28], [1.4, 6.86, 5.45], [4.03, 6.34, 5.91], [0.39, 4.58, 6.75], [3.04, 4.03, 7.31], [0.06, 1.12, 7.4], [2.7, 1.07, 7.47], [1.68, 6.12, 8.85], [4.33, 6.12, 8.89], [1.34, 3.18, 9.08], [3.99, 2.64, 9.55], [0.35, 0.88, 10.43], [3.02, 0.33, 10.94], [4.46, 4.68, 11.01], [1.82, 4.56, 11.12], [1.5, 2.4, 12.72], [4.14, 2.48, 12.42], [0.58, 6.65, 12.62], [3.23, 6.24, 13.11], [4.76, 4.45, 14.12], [2.12, 4.04, 14.55], [1.98, 0.56, 14.8], [4.64, 0.94, 14.48], [3.46, 6.26, 15.98], [1.04, 6.22, 16.07], [1.49, 2.74, 16.56], [4.38, 2.98, 16.3], [4.25, 4.66, 18.17], [1.65, 4.64, 18.08], [2.79, 0.01, 17.93], [5.36, 0.78, 18.55], [3.66, 2.53, 19.34], [1.11, 3.1, 20.06], [4.02, 6.08, 20.24], [1.41, 6.09, 20.22], [2.4, 0.99, 21.59], [5.01, 1.09, 21.62], [2.79, 3.9, 21.79], [0.11, 4.52, 22.34], [3.68, 6.26, 23.13], [1.02, 6.84, 23.63], [4.87, 2.48, 23.8], [2.22, 2.54, 23.84], [2.37, 4.7, 25.23], [-0.28, 4.74, 25.3], [3.55, 0.42, 25.39], [0.9, 0.97, 25.96], [4.52, 2.74, 26.78], [1.88, 3.25, 27.25], [-0.49, 6.19, 27.42], [2.16, 6.24, 27.43], [3.19, 1.13, 28.86], [0.53, 1.15, 28.92], [3.46, 4.19, 29.05], [0.78, 4.64, 29.48], [-0.7, 6.45, 30.63], [-1.13, 10.07, 2.06], [0.34, 8.26, 3.22], [3.01, 7.8, 3.64], [-0.78, 11.99, 3.79], [1.89, 11.98, 3.84], [1.69, 9.84, 5.26], [-0.96, 9.8, 5.28], [0.56, 14.08, 5.44], [3.2, 13.58, 5.91], [-0.46, 11.81, 6.75], [2.18, 11.28, 7.29], [-0.79, 8.35, 7.41], [1.86, 8.3, 7.46], [0.84, 13.37, 8.84], [3.49, 13.35, 8.89], [0.5, 10.4, 9.06], [3.2, 9.9, 9.49], [-0.49, 8.11, 10.4], [2.15, 7.58, 10.83], [3.63, 11.92, 11.02], [0.97, 11.84, 11.06], [0.68, 9.74, 12.57], [3.26, 9.71, 12.27], [-0.29, 13.94, 12.61], [2.33, 13.39, 13.04], [3.7, 11.52, 14.3], [1.17, 11.24, 14.58], [1.11, 8.18, 14.55], [3.76, 8.32, 14.47], [2.29, 13.44, 15.89], [-0.26, 13.71, 16.32], [0.7, 9.64, 16.56], [3.36, 9.88, 16.45], [3.32, 11.81, 18.14], [0.75, 11.76, 17.98], [1.88, 7.55, 18.1], [4.5, 8.01, 18.58], [2.88, 9.79, 19.5], [0.18, 10.36, 20.02], [3.19, 13.24, 20.23], [0.54, 13.31, 20.18], [1.53, 8.26, 21.59], [4.19, 8.29, 21.68], [1.9, 11.16, 21.79], [-0.73, 11.75, 22.37], [2.83, 13.49, 23.13], [0.18, 14.07, 23.67], [4.01, 9.72, 23.82], [1.37, 9.77, 23.84], [1.53, 11.93, 25.24], [-1.12, 11.97, 25.3], [2.71, 7.64, 25.39], [0.06, 8.2, 25.96], [3.68, 9.97, 26.78], [1.04, 10.48, 27.25], [-1.33, 13.42, 27.42], [1.33, 13.46, 27.45], [2.35, 8.36, 28.86], [-0.31, 8.38, 28.91], [2.62, 11.42, 29.05], [-0.06, 11.87, 29.48], [-1.54, 13.68, 30.63], [4.17, 10.07, 2.06], [5.63, 8.26, 3.23], [8.3, 7.8, 3.64], [4.52, 12.0, 3.79], [7.18, 11.98, 3.84], [6.98, 9.85, 5.27], [4.33, 9.81, 5.28], [5.86, 14.08, 5.45], [8.49, 13.58, 5.91], [4.84, 11.81, 6.76], [7.49, 11.28, 7.31], [4.52, 8.35, 7.39], [7.16, 8.31, 7.45], [6.14, 13.38, 8.88], [8.78, 13.34, 8.88], [5.82, 10.42, 9.09], [8.49, 9.89, 9.52], [4.81, 8.14, 10.41], [7.42, 7.61, 10.82], [8.93, 11.94, 11.04], [6.3, 11.84, 11.12], [5.9, 9.92, 12.78], [8.49, 9.74, 12.31], [4.98, 13.86, 12.67], [7.66, 13.44, 13.26], [9.2, 11.55, 14.19], [6.39, 11.67, 14.74], [6.4, 8.21, 14.52], [9.05, 8.23, 14.36], [8.46, 13.44, 16.36], [4.69, 13.18, 16.37], [5.88, 9.47, 16.62], [8.8, 9.57, 16.48], [8.86, 11.8, 18.35], [5.99, 11.74, 18.13], [7.26, 7.51, 18.2], [9.92, 8.01, 18.69], [8.18, 9.75, 19.52], [5.55, 10.24, 20.06], [8.37, 13.32, 20.29], [5.8, 13.35, 20.2], [6.86, 8.2, 21.63], [9.5, 8.28, 21.69], [7.2, 11.16, 21.79], [4.55, 11.74, 22.36], [8.14, 13.51, 23.14], [5.48, 14.07, 23.66], [9.31, 9.72, 23.81], [6.67, 9.76, 23.85], [6.82, 11.93, 25.23], [4.17, 11.98, 25.3], [8.01, 7.64, 25.41], [5.35, 8.2, 25.97], [8.98, 9.96, 26.78], [6.33, 10.48, 27.25], [3.97, 13.42, 27.42], [6.62, 13.46, 27.44], [7.64, 8.36, 28.86], [4.98, 8.38, 28.91], [7.92, 11.42, 29.05], [5.23, 11.87, 29.48], [3.75, 13.68, 30.63], [3.92, 4.56, 2.06], [1.32, 6.5, 3.46], [1.28, 3.03, 3.64], [3.97, 4.33, 5.54], [3.92, 0.9, 5.7], [1.32, 2.8, 7.1], [0.42, 6.59, 7.24], [3.95, 0.64, 9.17], [3.04, 4.42, 9.36], [0.45, 6.32, 10.64], [0.34, 2.89, 11.0], [3.08, 4.21, 12.8], [3.05, 0.76, 12.98], [0.48, 2.67, 14.8], [-0.29, 6.45, 14.46], [2.86, 4.35, 16.42], [0.17, 2.84, 18.19], [0.14, 6.25, 17.91], [2.79, 4.39, 19.78], [3.64, 0.54, 19.8], [0.09, 6.52, 21.74], [1.03, 2.72, 22.01], [3.61, 0.82, 23.32], [3.66, 4.26, 23.56], [0.93, 2.98, 25.45], [0.98, 6.43, 25.61], [3.56, 4.51, 27.01], [4.46, 0.72, 27.17], [0.89, 6.65, 29.06], [1.76, 2.89, 29.24], [4.35, 0.94, 30.65], [3.08, 11.79, 2.06], [0.48, 13.73, 3.46], [0.44, 10.26, 3.63], [3.13, 11.56, 5.54], [3.09, 8.13, 5.69], [0.48, 10.03, 7.08], [-0.42, 13.82, 7.23], [3.14, 7.9, 9.13], [2.22, 11.66, 9.34], [-0.39, 13.56, 10.64], [-0.48, 10.13, 10.92], [2.14, 11.35, 12.78], [2.26, 8.0, 12.84], [-0.43, 9.9, 14.71], [-1.23, 13.76, 14.47], [2.35, 7.97, 16.16], [2.04, 11.47, 16.39], [-0.71, 10.05, 18.13], [-0.6, 13.53, 18.31], [1.92, 11.56, 19.77], [2.79, 7.78, 19.9], [-0.74, 13.75, 21.82], [0.16, 9.94, 22.02], [2.74, 8.05, 23.34], [2.81, 11.49, 23.56], [0.09, 10.21, 25.45], [0.14, 13.65, 25.64], [2.73, 11.74, 27.01], [3.61, 7.95, 27.17], [0.05, 13.88, 29.07], [0.92, 10.12, 29.24], [3.51, 8.18, 30.65], [8.37, 11.79, 2.06], [5.78, 13.74, 3.46], [5.73, 10.27, 3.64], [8.42, 11.56, 5.54], [8.38, 8.13, 5.69], [5.79, 10.04, 7.1], [4.88, 13.82, 7.25], [8.43, 7.89, 9.12], [7.52, 11.65, 9.39], [4.92, 13.56, 10.69], [4.83, 10.16, 10.95], [7.44, 11.46, 12.94], [7.56, 7.97, 12.83], [5.09, 10.02, 14.81], [3.89, 13.62, 14.45], [7.5, 8.03, 16.24], [6.57, 13.71, 16.04], [4.68, 10.08, 18.21], [4.62, 13.4, 18.46], [7.28, 11.56, 19.7], [8.16, 7.8, 19.96], [4.58, 13.75, 21.84], [5.48, 9.95, 22.03], [8.05, 8.05, 23.38], [8.11, 11.51, 23.53], [5.38, 10.21, 25.45], [5.45, 13.66, 25.64], [8.03, 11.74, 27.0], [8.91, 7.96, 27.18], [5.35, 13.88, 29.07], [6.22, 10.12, 29.24], [8.81, 8.18, 30.66]]}, "run_times": ["search for forms and paths on the learned potential PET-MAD (323 atoms): 15,347 s on 16 vCPUs (AMD EPYC).", "r²SCAN relaxations of forms, paths and saddles in the DFT code, 25 runs (323 atoms): 30 to 346 s each on one H100.", "search for forms and paths on the learned potential PET-MAD, 9 runs (239 to 323 atoms): 3 to 7,887 s each on 8 vCPUs (AMD EPYC, Intel Xeon).", "r²SCAN single point, with a search for lower electronic states, in the DFT code, 22 runs (239 to 323 atoms): 25 to 58 s each on one H100.", "HSE06 stresses of the perfect crystal, for its lattice, in the DFT code (12 atoms): 42 s on 16 vCPUs (AMD EPYC).", "HSE06 single point, with a search for lower electronic states, in the DFT code, 4 runs (239 to 323 atoms): 84 to 158 s each on one H100.", "r²SCAN electronic permittivity of the perfect crystal (12 atoms): 29 s on 16 vCPUs (AMD EPYC).", "DD-PBE0 stresses of the perfect crystal, for its lattice, in the DFT code (12 atoms): 34 s on 16 vCPUs (AMD EPYC).", "DD-PBE0 single point, with a search for lower electronic states, in the DFT code, 4 runs (239 to 323 atoms): 94 to 187 s each on one H100.", "PBEsol stresses of the perfect crystal, for its lattice, in the DFT code (12 atoms): 10 s on 16 vCPUs (AMD EPYC).", "PBEsol single point, with a search for lower electronic states, in the DFT code, 4 runs (239 to 323 atoms): 19 to 31 s each on one H100.", "r²SCAN single point, with a search for lower electronic states, in the DFT code (324 atoms): 47 s on one H200.", "HSE06 single point, with a search for lower electronic states, in the DFT code, 2 runs (240 to 324 atoms): 86 to 142 s each on one H200.", "DD-PBE0 single point, with a search for lower electronic states, in the DFT code, 2 runs (240 to 324 atoms): 99 to 173 s each on one H200.", "PBEsol single point, with a search for lower electronic states, in the DFT code, 2 runs (240 to 324 atoms): 21 to 27 s each on one H200.", "r²SCAN band edges of the perfect crystal (12 atoms): 5 s on 16 vCPUs (AMD EPYC).", "HSE06 band edges of the perfect crystal (12 atoms): 14 s on 16 vCPUs (AMD EPYC).", "DD-PBE0 band edges of the perfect crystal (12 atoms): 16 s on 16 vCPUs (AMD EPYC).", "PBEsol band edges of the perfect crystal (12 atoms): 4 s on 16 vCPUs (AMD EPYC).", "r²SCAN relaxations of forms, paths and saddles in the DFT code, 17 runs (239 atoms): 137 to 2,937 s each on 16 vCPUs (AMD EPYC 9755, Intel Xeon 6975P-C, Intel Xeon Platinum 8259CL, Intel Xeon Platinum 8488C)."]}